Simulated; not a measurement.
{"formula": "CaIn2", "space_group": "P6_3/mmc", "property": "Bader charges", "method": {"name": "r²SCAN, with Bader's analysis of the density", "program": "our DFT code", "known_error": "In our tests on over 100 crystals, our DFT code's and VASP's mean charges of an element differed by 0.01 e in the median, and by about 0.3 e at most, in perchlorates, where our DFT code's match a calculation with all the electrons."}, "notes": ["A Bader charge is not an oxidation state: in a salt it's usually smaller, and in an alloy it also counts how the atoms share the space.", "Our own script averages the atoms' charges, and gives any maximum of the density on a bond between two like atoms of a non-metal or metalloid to those atoms.", "Electrons between the atoms, as in an electride, count as an atom's unless the density has a maximum there."], "caution": "The crystal's structure or ground state is in some doubt; see the notes after the results.", "structure": {"cell": {"a": 4.899, "c": 7.802}, "sites": [["Ca", "2b", 0, 0, 0.25], ["In", "4f", "1/3", "2/3", 0.0497]], "relaxed_in": "r²SCAN", "starting_structure": "a calculated one from the Materials Project"}, "values": {"mean_charges_e": {"Ca": 1.34, "In": -0.67}, "mean_basin_volumes_Å3": {"Ca": 15.5, "In": 32.8}}, "ground_state": {"method": "r²SCAN", "program": "our DFT code", "energy_above_hull_meV_per_atom": 0, "magnetic_order": "none"}, "notes_on_the_results": {"notes": ["The remaining notes are on the crystal's structure and ground state.", "Learned potentials relaxed some other structures of this formula and put them higher, and DFT didn't calculate them, so one may still be lower."]}, "run_times": {"this_property": ["Our DFT code, r²SCAN single point with Bader charges (6 atoms, 700 k-points): 10 s on 4 vCPUs (AMD EPYC)."]}}